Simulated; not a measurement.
{"formula": "Co2FeGa", "space_group": "Fm-3m", "property": "relaxed structure and ground state", "method": {"name": "BLYP", "program": "dft", "in_general": "The crystal is relaxed with density functional theory in a plane-wave PAW code, using BLYP, a GGA functional, with spin. DFT starts from a learned potential's guess (PET-MAD or PET-OMat) where that lies near the starting structure, and from the starting structure too where the guess goes far. A few collinear magnetic orders are tried wherever a moment survives, and the relaxation keeps the starting symmetry unless such an order lowers it. All this is at 0 K, for perfectly ordered crystals, without zero-point energy, spin–orbit coupling, a Hubbard U or long-range dispersion forces."}, "structure": {"cell": {"a": 5.806}, "sites": [["Co", "8c", 0.25, 0.25, 0.25], ["Fe", "4a", 0, 0, 0], ["Ga", "4b", 0.5, 0.5, 0.5]], "relaxed_in": "BLYP", "starting_structure": "a measured one from the Crystallography Open Database", "before_relaxation": {"space_group": "Fm-3m", "cell": {"a": 5.737}, "sites": [["Co", "8c", 0.25, 0.25, 0.25], ["Fe", "4a", 0, 0, 0], ["Ga", "4b", 0.5, 0.5, 0.5]]}}, "values": {"volume_Å3_per_atom": 12.24, "density_g_per_cm3": 8.26, "formation_energy_eV_per_atom": -0.137, "band_gap_eV": 0.0, "magnetic_order": "ferromagnetic", "net_spin_moment_μB_per_formula_unit": 5.03, "largest_atomic_spin_moment_μB": 2.77}, "measured": ["Measured at an unlisted temperature: a = 5.737 Å (Buschow et al., Journal of Magnetism and Magnetic Materials 38, 1, 1983; COD 1524168). The relaxed volume is 3.6% larger."], "notes_on_the_results": {"notes": ["Relaxed Co₂FeGa: space group Fm-3m, 4 atoms in the primitive cell, 12.24 Å³ per atom, 8.26 g/cm³", "Neighbours: Co has 4 Ga at 2.51 Å, 4 Fe at 2.51 Å and 6 Co at 2.90 Å. Fe has 8 Co at 2.51 Å and 6 Ga at 2.90 Å. Ga has 8 Co at 2.51 Å and 6 Fe at 2.90 Å.", "Formation energy: −0.137 eV per atom, from ferromagnetic hcp Co (space group P6_3/mmc), ferromagnetic bcc Fe (space group Im-3m) and α-Ga (space group Cmce).", "Magnetism: ferromagnetic, with a net moment of 5.03 μB per formula unit (μ₀M = 1.197 T). The moments within atomic spheres, whose radii are about 0.4 of each atom's shortest bond and so grow with it, are Co 1.22, Fe 2.77, Ga −0.04 μB.", "This is the lowest state found from nine collinear starts. On the structure relaxed from parallel spins, rougher runs with fewer k-points give the states these energies in meV per Co or Fe atom, by the share of pairs that are opposed: parallel, 0; 1/4 of Co–Fe at 2.51 Å and 1/3 of Co–Co at 2.90 Å, +115; 1/4 of Co–Fe at 2.51 Å and half of Co–Co at 2.90 Å, +135. With each relaxed and with the full k-points, the best other state of short period lies 130 meV per Co or Fe atom higher. An order that turns over less often, as with two layers up and two down, or unevenly, as with one spin in four, lies closer to parallel spins, at +115 meV per Co or Fe atom in the rougher runs, but isn't counted as the best other state. The list leaves out further states, from +161 up.", "Band gap (BLYP): none, so it is a metal. Its electrons could fill whole bands, but these overlap the next by at least 1.53 eV. The density of states at the Fermi level, averaged over about 0.1 eV, is 0.27 per eV per atom. Its spin polarisation is 66%, in favour of the majority spin. It isn't a half-metal: the minority spin has a gap of 0.07 eV, but the Fermi level lies 0.07 eV below it."]}, "run_times": {"this_calculation": ["BLYP single point, 8 runs: from 4 s (4 atoms, 9×9×9 k-mesh, light settings) to 25 s (8 atoms, 864 k-points, spin-polarised) on 4 vCPUs (Intel Xeon), summing to 80 s.", "BLYP relaxation, 2 runs (4 atoms, spin-polarised): 8 s (9×9×9 k-mesh, 6 steps) and 17 s (16×16×16 k-mesh, 4 steps) on 4 vCPUs (Intel Xeon).", "BLYP relaxation (8 atoms, 500 k-points, spin-polarised, 7 steps): 8 s on 16 vCPUs (Intel Xeon).", "BLYP single point, 3 runs (spin-polarised, light settings): from 10 s to 24 s (both of those: 4 atoms, 9×9×9 k-mesh) on 4 vCPUs (Intel Xeon), summing to 52 s.", "BLYP single point (16 atoms, 216 k-points, spin-polarised, light settings): 25 s on 16 vCPUs (Intel Xeon).", "BLYP single point with band energies, 2 runs (4 atoms, 16×16×16 k-mesh, spin-polarised): 13 s (bands at 5 k-points) and 14 s (bands at 145 k-points) on 4 vCPUs (Intel Xeon).", "Together these used 21 vCPU-minutes."]}}